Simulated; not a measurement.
{"formula": "AcScIrO6", "space_group": "P312", "property": "effective masses", "method": {"name": "r²SCAN without spin–orbit coupling or phonons, as the bare bands' conductivity masses, averaged over each edge's carriers at 300 K", "program": "The DFT code and BoltzTraP2 26.3.1"}, "notes": ["A carrier's mass is the harmonic mean over directions.", "The distance to the next band is the least at one k-point, among the states within 0.1 eV of the edge.", "The masses are averaged over magnetic domains.", "Spin–orbit coupling on its heavy atoms can change the masses markedly.", "The moments are held in their order, which a real crystal may have lost at 300 K. Another order, even of nearly the same energy, can halve or double a heavy mass.", "The remaining notes are on the crystal's structure and ground state.", "With spin–orbit coupling a gap in r²SCAN is usually too narrow, so it needn't be nearer the real one than the gap without.", "The magnetic orders were compared without spin–orbit coupling, which is strong on Ir, and can change which is lowest.", "r²SCAN can choose the wrong magnetic order, or give one to a crystal that really has none."], "caution": "Some of these results are doubtful; see the notes after them.", "values": {"electron_mass_mₑ": 7.1, "electron_masses_by_direction_mₑ": {"in the ab plane": 7.4, "along c": 6.6}, "electron_density_of_states_mass_mₑ": 17, "effective_density_of_conduction_states_at_300_K_per_cm3": 1.7e+21, "distance_to_the_next_conduction_band_of_its_spin_eV": 0.03, "hole_mass_mₑ": 4.5, "hole_masses_by_direction_mₑ": {"in the ab plane": 3.9, "along c": 6.7}, "hole_density_of_states_mass_mₑ": 4.1, "effective_density_of_valence_states_at_300_K_per_cm3": 2.1e+20, "distance_to_the_next_valence_band_of_its_spin_eV": 0.07}, "structure": {"cell": {"a": 5.318, "c": 5.347}, "sites": [["Sc", "1a", 0, 0, 0], ["Ac", "1d", "1/3", "2/3", 0.5], ["Ir", "1e", "2/3", "1/3", 0], ["O", "6l", 0.3565, 0.0488, 0.794]], "relaxed_in": "r²SCAN", "starting_structure": "a calculated one from the Alexandria database"}, "ground_state": {"method": "r²SCAN", "program": "dft", "energy_above_hull_meV_per_atom": 9, "magnetic_order": "antiferromagnetic"}, "notes_on_the_results": {"notes": ["The gap of these bands, 0.96 eV, is well under HSE06's, 2.15, so their edges may be other states than the real ones, or have other shapes.", "The magnetic cell is twice as large as the crystal's primitive cell. That folds the bands, so the next band can be the same one, brought from another wavevector.", "The remaining notes are on the crystal's structure and ground state.", "Without a U, the gap in r²SCAN of a compound with moments on an open d shell can be several times too narrow."], "on_the_method": {"known_error": "We have no test on magnets or on bands as narrow as its electrons' and holes', whose masses depend strongly on the functional, and whose real carriers often hop as small polarons."}}, "run_times": {"this_property": ["r²SCAN single point with band energies, 6 runs (18 atoms, 192 k-points, spin-polarised): from 51 s (bands at 72 k-points) to 4.7 min (bands at 320 k-points) on 16 vCPUs, summing to 14 min.", "BoltzTraP2, band interpolation and Boltzmann transport (18 atoms, 12 bands, 336 irreducible k-points): 13 s on 4 vCPUs (AMD EPYC).", "Together these used 3.6 vCPU-hours."]}}